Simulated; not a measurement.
{"formula": "Ce2Rh2Ga", "space_group": "P-1", "property": "magnetic ground state among collinear orders", "method": {"name": "r²SCAN", "program": "dft", "known_error": "On compounds of Ce, Yb and the actinides in our tests, it told rightly whether a magnet has a net moment or is an antiferromagnet in 29 of 41, and gave moments to 30 of 43 that have no magnetic order."}, "notes": ["The moments are spins alone, and a site's is that within a sphere whose radius is about 0.4 of its atom's shortest bond.", "A label such as Ce1 counts that element's sites, in the structure's order.", "The crystal's structure is within 0.1 Å of space group C2/m.", "r²SCAN leaves the 4f electron of trivalent Ce at the Fermi level, which can make an insulator a metal. A partly filled 4f shell has several states in r²SCAN, and a calculation can end in one that is up to 0.1 eV per atom above the lowest.", "r²SCAN can give a metal moments that are too large, or that the real one lacks, and can choose the wrong order.", "The moment on Ce is the spin alone, without the orbital moment, which opposes the spin and is usually larger."], "caution": "Some of these results are doubtful; see the notes after them.", "structure": {"cell": {"a": 5.369, "b": 5.387, "c": 7.823, "alpha": 87.48, "beta": 87.24, "gamma": 64.85}, "sites": [["Ce", "2i", 0.1547, 0.1518, 0.5822], ["Ce", "2i", 0.3367, 0.3399, 0.1313], ["Rh", "2i", 0.146, 0.638, 0.7731], ["Rh", "2i", 0.3636, 0.8481, 0.2259], ["Ga", "1a", 0, 0, 0], ["Ga", "1h", 0.5, 0.5, 0.5]], "relaxed_in": "r²SCAN", "starting_structure": "a calculated one from the Open Quantum Materials Database"}, "values": {"magnetic_order": "antiferromagnetic", "kind_of_order_is_decided_in_this_method": false, "net_moment_μB_per_formula_unit": 0.0, "site_moments_μB": {"Ce1": [0.87, -0.87], "Ce2": [0.2, -0.2]}, "list_of_orders_from_another_structure_or_filling": [{"order": "the ground state's order (spins opposed in none of the Ce–Ce pairs at 3.31 Å, half at 3.65 Å and half at 3.73 Å)", "energy_meV_per_magnetic_atom": -23}, {"order": "spins opposed in none of the Ce–Ce pairs at 3.31 Å, none at 3.65 Å and all at 3.73 Å (0.7 μB on Ce)", "energy_meV_per_magnetic_atom": -16.1}, {"order": "spins opposed in none of the Ce–Ce pairs at 3.31 Å, all at 3.65 Å and none at 3.73 Å (0.7 μB on Ce)", "energy_meV_per_magnetic_atom": -14.2}, {"order": "spins opposed in all of the Ce–Ce pairs at 3.31 Å, none at 3.65 Å and all at 3.73 Å", "energy_meV_per_magnetic_atom": -1.9}, {"order": "parallel spins", "energy_meV_per_magnetic_atom": 0}]}, "ground_state": {"method": "r²SCAN", "program": "dft", "energy_above_hull_meV_per_atom": 26}, "notes_on_the_results": {"notes": ["By their coarse meshes of k-points, the list's energies can be several meV off.", "The runs in the list of orders had another structure, spin state or filling of the orbitals than the ground state, so their energies don't measure the coupling of its spins.", "The crystal's relaxation began in space group Cmce with 10 atoms in the primitive cell, and didn't keep that symmetry.", "The magnetic order is undecided, since the lowest states are too close to rank with confidence. One of them has a net moment of 1.2 μB per formula unit, and the values are for another. Spins are parallel out to 3.56 Å, and opposed in all of the Ce1–Ce1 pairs at 3.60 Å. That leaves out the Ce atoms with smaller moments. The spins form alternating (0 1 −1) layers, 4.1 Å apart.", "This is the lowest state found from 25 collinear starts. The list's distances and energies, per magnetic atom, are from rougher runs with fewer k-points, on one structure from earlier in the search, far from the final one. With the two compared states relaxed and with the full k-points, this state lies 1.3 meV per magnetic atom below parallel spins. The list leaves out further states, from −1.0 up. The atoms that count as magnetic here are half of the Ce.", "Parallel spins gain 99 meV per magnetic atom by a distortion that changes the crystal's symmetry, to which an opposed order led, and the comparison allows for that. Much of that gain may come from another filling of the f orbitals, and not from the atoms' moves."]}}